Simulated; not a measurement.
{"material": "amorphous Hf₂Si₂O₅N₂", "defect": "Nb in place of Hf", "method": "These results are calculated by density functional theory, in the hybrid HSE06 unless a key names another functional. The film is modelled by 6 periodic cells, with no surface, which were chosen from 12 for a low energy, a wide gap and few dangling bonds. First the learned potential PET-MAD-S 1.6 quenched them from the melt at about 70 K/ps, with springs to keep hot anions from pairing. r²SCAN then aged each by keeping whichever of over 100 local disturbances lowered it, and r²SCAN+rVV10 relaxed it to zero stress. Plain r²SCAN then relaxed its atoms once more. Each site is a random Hf atom of a cell. The film only relaxes about the defect, and isn't melted or annealed with it, so an impurity that was there during growth may be bonded otherwise. Our plane-wave PAW DFT code relaxed each charge at fixed volume and spin, first in r²SCAN (500 eV) from distorted starts and from the neighbouring charges' structures, and then in HSE06 (450 eV) from the best of those, at Γ. Spin–orbit coupling and zero-point motion are left out. Charged cells have Kumagai and Oba's correction, and vertical levels that of Gake et al., both in our own code, with the film's dielectric constants from perturbation theory in r²SCAN, at Γ in one to three of its cells.", "known_error": "In our tests, mostly on vacancies, H and main-group guests in oxides and nitrides, a site's thermodynamic level in HSE06 moved by 0.05 eV in VASP at the same structures (root mean square), by 0.2 in a cell four times as large, and by 0.2 with 60% more starts, which moved a mean of six sites by 0.1. Most hardly moved, and a few by 1 eV or more. Those starts moved HSE06's vertical levels by 0.4 eV, and formation energies in both HSE06 and r²SCAN by 0.2, apart from two sites in Si₃N₄. Where we compared them, HSE06's gaps of such cells lay from about 1.5 eV under measured ones (SiO₂ and AlN) to about 1 over (Nb₂O₅), so whether a level near an edge is in a real film's gap isn't settled.", "check_against_measurements": "We found no measured level of an identified defect in an amorphous nitride. In HSE06, eleven vertical levels in amorphous oxides were 0.9 eV from measured absorption, photoemission and detrapping energies (root mean square), which misses our bar of 0.6, though an absorption also has the attraction that these leave out. The error in a change was 1.2 eV, against 2.1 for predicting none. HSE06's thermodynamic levels in two silicate glasses failed against redox potentials in melts: under 80% of pairs were in order, and changes were worse than predicting none. A melt compensates each charge and these cells don't, and the errors follow the defect's charge, by about 1 eV for each unit.", "definitions": "A level is the Fermi level at which two relaxed charges are equal in energy, whatever barrier lies between them. A vertical level keeps the atoms of its first charge, and has no attraction between electron and hole. Each method's edges are its own highest filled and lowest empty levels of the same cell with nothing added. They can be tail states, and they and the film's own traps can lie on the miscoordinated atoms that a fast quench leaves. U is the level at which a charge gains an electron less that at which it loses one. It is given only at sites where every carrier is on or beside the defect, and the spin on the Nb changes in both steps with no bond between anions made or broken, so its mean needn't be the difference of the mean levels. A carrier counts as spread if under about half of it lies in a sphere of 15 atoms' volume. So small a cell can't hold a shallow, hydrogen-like state. A state with no unpaired electron is spin-restricted. Each method has its own state of each charge, which is the lowest that it found, except that one with a spread carrier has to be 0.7 eV lower to count, and one with a carrier trapped elsewhere 0.5 eV. Charges that weren't tried can be lower, as the film itself can trap further carriers. A bond is any contact within 0.45 Å of the covalent radii's sum that no third atom bridges at over 80°. Formation energies have the Fermi level at the method's own valence edge, and exchange atoms with bcc Nb and hcp Hf. They leave out what the glass itself gained, where undoing the defect shows a gain. If the Nb held all the change, its formal valence would be the charge plus 4.", "charges_tried": ["+1", "0", "−1"], "sites": 6, "levels": [{"charges": "+1/0", "above_valence_edge_in_hse06_ev": {"mean": 2.83, "standard_deviation": 0.38, "sites": 6}, "below_conduction_edge_in_hse06_ev": {"mean": 1.55, "standard_deviation": 0.53, "sites": 6}, "above_valence_edge_by_site_in_hse06_ev": [2.78, 3.37, 3.17, 2.64, 2.33, 2.72], "above_valence_edge_in_r2scan_ev": {"mean": 2.3, "standard_deviation": 0.38, "sites": 6}}, {"charges": "0/−1", "above_valence_edge_in_hse06_ev": {"mean": 3.62, "standard_deviation": 0.22, "sites": 6}, "below_conduction_edge_in_hse06_ev": {"mean": 0.76, "standard_deviation": 0.33, "sites": 6}, "above_valence_edge_by_site_in_hse06_ev": [3.46, 3.41, 3.73, 3.53, 3.58, 4.01], "above_valence_edge_where_all_carriers_are_on_or_beside_the_defect_in_hse06_ev": {"mean": 3.66, "standard_deviation": 0.22, "sites": 5}, "above_valence_edge_in_r2scan_ev": {"mean": 2.95, "standard_deviation": 0.22, "sites": 6}, "notes_on_hse06": ["At 1 of the 6 sites a carrier lies mainly on the film's atoms beyond the defect's first neighbours at charge −1, in a trap that the film has anyway or that the defect made."]}], "vertical_levels": [{"from_charge": "+1", "to_charge": "0", "above_valence_edge_in_hse06_ev": {"mean": 3.8, "standard_deviation": 0.13, "sites": 5}, "below_conduction_edge_in_hse06_ev": {"mean": 0.62, "standard_deviation": 0.2, "sites": 5}, "above_valence_edge_by_site_in_hse06_ev": [3.71, null, 3.93, 3.79, 3.95, 3.65], "notes_on_hse06": ["At 1 of the 6 sites there is no value, as a carrier lay away from the defect, the orbital nearest the gap wasn't the defect's, the changed state wasn't found on it, or a calculation failed. The mean leaves such sites out."]}, {"from_charge": "0", "to_charge": "+1", "above_valence_edge_in_hse06_ev": {"mean": 1.82, "standard_deviation": 0.44, "sites": 6}, "below_conduction_edge_in_hse06_ev": {"mean": 2.57, "standard_deviation": 0.58, "sites": 6}, "above_valence_edge_by_site_in_hse06_ev": [1.8, 2.23, 2.37, 1.52, 1.19, 1.79]}, {"from_charge": "0", "to_charge": "−1", "above_valence_edge_in_hse06_ev": {"mean": 4.52, "standard_deviation": 0.04, "sites": 2}, "below_conduction_edge_in_hse06_ev": {"mean": 0.11, "standard_deviation": 0.05, "sites": 2}, "above_valence_edge_by_site_in_hse06_ev": [4.49, null, null, null, 4.54, null], "notes_on_hse06": ["At 4 of the 6 sites there is no value, as a carrier lay away from the defect, the orbital nearest the gap wasn't the defect's, the changed state wasn't found on it, or a calculation failed. The mean leaves such sites out."]}, {"from_charge": "−1", "to_charge": "0", "above_valence_edge_in_hse06_ev": {"mean": 2.5, "standard_deviation": 0.38, "sites": 5}, "below_conduction_edge_in_hse06_ev": {"mean": 1.93, "standard_deviation": 0.52, "sites": 5}, "above_valence_edge_by_site_in_hse06_ev": [2.4, null, 2.55, 2.37, 2.06, 3.1], "notes_on_hse06": ["At 1 of the 6 sites there is no value, as a carrier lay away from the defect, the orbital nearest the gap wasn't the defect's, the changed state wasn't found on it, or a calculation failed. The mean leaves such sites out."]}], "u_by_charge_in_hse06_ev": {"0": {"mean": 0.94, "standard_deviation": 0.33, "sites": 5}}, "states_in_hse06": [{"charge": "+1", "sites_where_it_is_the_lowest_of_the_charges_tried_somewhere_in_the_gap": 6, "sites_by_unpaired_electrons": {"0": 6}, "bonds_of_the_added_Nb": {"O": {"mean_number": 3.8, "mean_length_angstrom": 2.05}, "N": {"mean_number": 2.0, "mean_length_angstrom": 2.07}}, "formation_energy_in_r2scan_ev": {"mean": 0.73, "standard_deviation": 0.27, "sites": 6}}, {"charge": "0", "sites_by_where_its_carriers_lie": {"on or beside the defect": 6}, "sites_where_it_is_the_lowest_of_the_charges_tried_somewhere_in_the_gap": 6, "sites_by_unpaired_electrons": {"1": 6}, "sites_by_element_with_most_spin": {"Nb": 6}, "spin_on_the_added_Nb_where_the_state_has_unpaired_electrons": {"mean": 0.77, "standard_deviation": 0.03, "sites": 6}, "bonds_of_the_added_Nb": {"O": {"mean_number": 3.8, "mean_length_angstrom": 2.1}, "N": {"mean_number": 1.8, "mean_length_angstrom": 2.08}}, "formation_energy_in_r2scan_ev": {"mean": 3.03, "standard_deviation": 0.4, "sites": 6}}, {"charge": "−1", "sites_by_where_its_carriers_lie": {"on or beside the defect": 5, "some trapped elsewhere in the film": 1}, "sites_where_it_is_the_lowest_of_the_charges_tried_somewhere_in_the_gap": 6, "sites_by_unpaired_electrons": {"2": 4, "0": 2}, "sites_by_element_with_most_spin": {"Nb": 4}, "the_guests_spin_and_bonds_are_of": "the 5 of these sites with no carrier elsewhere", "spin_on_the_added_Nb_where_the_state_has_unpaired_electrons": {"mean": 1.45, "standard_deviation": 0.1, "sites": 4}, "bonds_of_the_added_Nb": {"O": {"mean_number": 3.6, "mean_length_angstrom": 2.17}, "N": {"mean_number": 2.0, "mean_length_angstrom": 2.13}}, "formation_energy_in_r2scan_ev": {"mean": 5.98, "standard_deviation": 0.36, "sites": 6}}], "film": {"cells": 6, "atoms_in_a_cell": {"Hf": 20, "N": 20, "O": 50, "Si": 20}, "atoms_of_all_its_cells_by_number_of_bonds_in_r2scan": {"Hf": {"4": 2, "5": 24, "6": 61, "7": 29, "8": 3, "9": 1}, "N": {"3": 69, "4": 50, "5": 1}, "O": {"2": 114, "3": 172, "4": 14}, "Si": {"4": 116, "5": 4}}, "density_in_r2scan_rvv10_g_per_cm3": 6.23, "static_dielectric_constant_in_r2scan": 11.96, "electronic_dielectric_constant_in_r2scan": 3.82, "gap_in_hse06_ev": 4.39, "gap_in_r2scan_ev": 3.43, "cells_found_to_trap_one_hole_stably_with_nothing_added_in_hse06": "6 of 6", "level_of_that_hole_above_valence_edge_in_hse06_ev": {"mean": 0.72, "standard_deviation": 0.17, "sites": 6}, "cells_found_to_trap_one_electron_stably_with_nothing_added_in_hse06": "6 of 6", "level_of_that_electron_above_valence_edge_in_hse06_ev": {"mean": 3.81, "standard_deviation": 0.25, "sites": 6}}, "run_times": ["a batch of r²SCAN relaxations in our DFT code, 60 runs (110 atoms): 11 to 787 s each on 16 vCPUs (AMD EPYC, Intel Xeon).", "a batch of HSE06 relaxations in our DFT code, 30 runs (110 atoms): 42 to 774 s each on 16 vCPUs (AMD EPYC).", "a batch of HSE06 single points in our DFT code, 6 runs (110 atoms): 49 to 372 s each on 16 vCPUs (AMD EPYC)."]}